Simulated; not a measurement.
{"title": "Pt dissolved in hexagonal NbN", "series": ["Guests in hexagonal NbN, between the sites", "Guests in hexagonal NbN, on the N site", "Guests in hexagonal NbN, on the Nb site", "Pt in conducting nitrides, between the sites", "Pt in conducting nitrides, on a metal's site", "Pt in conducting nitrides, on a non-metal's site"], "method": "Plane-wave PAW DFT in our DFT code, in a neutral periodic cell of the ideal crystal, of fixed size, at 0 K, with no zero-point energy or spin–orbit coupling. The learned potential PET-OMat-S 1.0 proposed starting structures, and gives none of the values. r²SCAN relaxed them with quicker settings: a 2×2×2 k-mesh, a smearing of 0.2 eV, coarser grids, larger cores for a host's late metals, and plane waves that fade out around 390 eV. r²SCAN's energies are single points at those structures, on a 6×6×6 mesh (interpolated from a coarser one) with that cutoff at 570 eV and a search for lower electronic and magnetic states, and are extrapolated from a smearing of 0.1 eV to none. PBEsol, RPBE and optB86b-vdW gave single points on the coarse mesh, with spin only where r²SCAN has moments and with those structures stretched to each one's own lattice, and take r²SCAN's correction for the mesh.", "definitions": "A solution energy is that of putting one guest atom in the crystal, and is positive where that costs energy. The guest comes from face-centred cubic Pt. A removed host atom goes to a reservoir at either of two limits. Each is where the host meets that pure element (body-centred cubic Nb; N₂ gas) or, if that comes first, where the other element's vacancies cost nothing. Each method has its own limits, which are named as in r²SCAN. These are outer bounds, which ignore antisites, the host's other compounds and any that the guest would form. A relaxation volume is by how much the defect would swell the crystal at a fixed shape (which the bulk modulus also assumes), from the cell's pressure. The strain energy is roughly what that swelling would take off the solution energy, and hasn't been taken off. A route's highest saddle includes the making of any vacancy, and so is its activation energy in equilibrium, along its easiest direction. Routes and sites that aren't listed aren't compared, and may be lower.", "known_errors": "These solution energies haven't been checked against measurements. Interstitials' barriers in compounds haven't been checked against measurements. In compounds, activation energies were on average 51% off the measured ones, and 9 of 10 were too high. That misses our mark for the values. In tests, a final mesh 1.6 times as dense moved 9 solution energies by 0.03 eV on average (0.9% of their size, and 0.06 eV at most). Cells of twice the size moved 15 solution energies by 0.05 eV on average (1.4% of their size, and 0.19 eV at most). VASP in our DFT code's place moved 9 solution energies by 0.01 eV on average (0.3% of their size, and 0.03 eV at most).", "host": {"name": "hexagonal NbN", "structure": "WC type", "space_group": "P-6m2 (187)", "r²SCAN lattice constants, Å": [2.953, 2.953, 2.876], "r²SCAN bulk modulus, GPa": 332, "supercell": "128 sites, at least 11.5 Å from their images", "formation energy, eV per atom": {"r²SCAN": -1.33, "PBEsol": -1.33, "RPBE": -0.95, "optB86b-vdW": -1.34}, "r²SCAN mean Bader charges, e": {"Nb": 1.59, "N": -1.59}, "r²SCAN chemical potentials, in eV from the pure elements'": {"Nb-rich": {"Nb": 0.0, "N": -2.66}, "N-rich": {"Nb": -2.66, "N": 0.0}}}, "sites": {"on the Nb site": {"solution energy, eV": {"against pure Nb": {"r²SCAN": 4.78, "PBEsol": 4.55, "RPBE": 4.32, "optB86b-vdW": 4.56}, "Nb-rich": {"r²SCAN": 4.78, "PBEsol": 4.55, "RPBE": 4.32, "optB86b-vdW": 4.56}, "N-rich": {"r²SCAN": 2.12, "PBEsol": 1.89, "RPBE": 2.41, "optB86b-vdW": 1.89}}, "agreement": "r²SCAN, PBEsol, RPBE and optB86b-vdW put its value against pure Nb from 4.32 to 4.78 eV, a spread of 10% of r²SCAN's value.", "in r²SCAN": {"guest's nearest atoms' distances, Å": {"N": [2.24, 2.24, 2.25, 2.59, 2.59, 2.59], "Nb": [2.63]}, "guest's Bader charge, e": -0.15, "guest's Bader volume, Å³": 16.7, "guest's moment, μB": 0.0, "relaxation volume, Å³": 1.8, "those distances in the perfect crystal, Å": {"N": [2.23, 2.23, 2.23, 2.23, 2.23, 2.23], "Nb": [2.88, 2.88]}, "guest's distance from the site, Å": 0.25, "largest move of a host atom, Å": 0.19, "strain energy of the fixed cell, eV": 0.0, "atoms around the guest (x y z from it, Å)": "N 0.00 1.85 -1.26; N -1.60 -0.93 -1.26; N 1.61 -0.93 -1.27; N -1.61 -0.93 1.79; N 0.00 1.87 1.79; N 1.62 -0.93 1.79; Nb 0.00 0.00 -2.63; Nb -2.93 -0.03 0.26; Nb -1.48 -2.52 0.26; Nb -1.44 2.55 0.26; Nb 1.44 2.55 0.26; Nb 1.49 -2.52 0.26; Nb 2.93 -0.03 0.26; Nb 0.00 0.00 3.01"}}, "on the N site": {"solution energy, eV": {"against pure N": {"r²SCAN": 9.24, "PBEsol": 9.35, "RPBE": 8.23, "optB86b-vdW": 9.17}, "Nb-rich": {"r²SCAN": 6.59, "PBEsol": 6.69, "RPBE": 6.32, "optB86b-vdW": 6.5}, "N-rich": {"r²SCAN": 9.24, "PBEsol": 9.35, "RPBE": 8.23, "optB86b-vdW": 9.17}}, "agreement": "r²SCAN, PBEsol, RPBE and optB86b-vdW put its value against pure N from 8.23 to 9.35 eV, a spread of 12% of r²SCAN's value.", "in r²SCAN": {"guest's nearest atoms' distances, Å": {"Nb": [2.42, 2.42, 2.42, 2.42, 2.42, 2.42], "N": [2.95, 2.95, 3.01, 3.01, 3.01, 3.01, 3.01, 3.01]}, "guest's Bader charge, e": -1.1, "guest's Bader volume, Å³": 16.7, "guest's moment, μB": 0.0, "relaxation volume, Å³": 17.6, "those distances in the perfect crystal, Å": {"Nb": [2.23, 2.23, 2.23, 2.23, 2.23, 2.23], "N": [2.88, 2.88]}, "guest's distance from the site, Å": 0.0, "largest move of a host atom, Å": 0.19, "strain energy of the fixed cell, eV": 0.23, "atoms around the guest (x y z from it, Å)": "Nb 0.00 -1.87 1.54; Nb 1.62 0.94 1.54; Nb -1.62 0.93 1.54; Nb 0.00 -1.87 -1.54; Nb 1.62 0.94 -1.54; Nb -1.62 0.93 -1.54; N 0.00 0.00 2.95; N 0.00 0.00 -2.95; N 1.47 -2.62 0.00; N 3.01 0.03 0.00; N -1.48 -2.62 0.00; N 1.53 2.59 0.00; N -3.01 0.03 0.00; N -1.53 2.59 0.00"}}, "added, as an interstitial": {"solution energy, eV": {"r²SCAN": 11.4, "PBEsol": 11.47, "RPBE": 10.73, "optB86b-vdW": 11.23}, "agreement": "r²SCAN, PBEsol, RPBE and optB86b-vdW put it from 10.73 to 11.47 eV, a spread of 6% of r²SCAN's value.", "in r²SCAN": {"form": "The guest is on a site of N, 0.01 Å from its centre. An atom of N (2.0 Å from the guest) lies off the sites, 1.89 Å from an atom of Nb.", "guest's nearest atoms' distances, Å": {"N": [2.04], "Nb": [2.42, 2.42, 2.43, 2.43, 2.49, 2.49]}, "guest's Bader charge, e": -0.91, "guest's Bader volume, Å³": 16.1, "guest's moment, μB": 0.0, "relaxation volume, Å³": 27.0, "atoms around the guest (x y z from it, Å)": "N -1.35 -0.78 1.31; Nb 1.62 0.94 1.53; Nb 1.61 0.93 -1.54; Nb 0.00 -1.88 -1.54; Nb -1.63 0.95 -1.54; Nb 0.12 -1.95 1.55; Nb -1.62 1.08 1.55; N 0.01 0.01 -2.95; N 3.02 0.04 0.00; N 1.54 2.60 0.00; N 1.50 -2.63 0.00; N -1.53 2.63 0.00; N 0.12 0.07 3.04; N -1.48 -2.71 -0.12; N -3.09 0.08 -0.12", "strain energy of the fixed cell, eV": 0.54}}}, "compared": {"Nb-rich": {"lowest of these sites": {"r²SCAN": "Nb site", "PBEsol": "Nb site", "RPBE": "Nb site", "optB86b-vdW": "Nb site"}, "each route's highest saddle over the guest on its lowest site, eV": {"as an interstitial": {"r²SCAN": 9.1, "PBEsol": 9.18, "RPBE": 8.59, "optB86b-vdW": 9.04}, "by Nb vacancies": {"r²SCAN": 5.81, "PBEsol": 5.96, "RPBE": 5.11, "optB86b-vdW": 5.92}, "by N vacancies": {"r²SCAN": 6.78, "PBEsol": 6.66, "RPBE": 6.37, "optB86b-vdW": 6.55}}, "lowest of these routes": {"r²SCAN": "by Nb vacancies", "PBEsol": "by Nb vacancies", "RPBE": "by Nb vacancies", "optB86b-vdW": "by Nb vacancies"}}, "N-rich": {"lowest of these sites": {"r²SCAN": "Nb site", "PBEsol": "Nb site", "RPBE": "Nb site", "optB86b-vdW": "Nb site"}, "each route's highest saddle over the guest on its lowest site, eV": {"as an interstitial": {"r²SCAN": 11.76, "PBEsol": 11.85, "RPBE": 10.5, "optB86b-vdW": 11.71}, "by Nb vacancies": {"r²SCAN": 3.16, "PBEsol": 3.3, "RPBE": 3.2, "optB86b-vdW": 3.25}, "by N vacancies": {"r²SCAN": 14.75, "PBEsol": 14.64, "RPBE": 12.1, "optB86b-vdW": 14.56}}, "lowest of these routes": {"r²SCAN": "by Nb vacancies", "PBEsol": "by Nb vacancies", "RPBE": "by Nb vacancies", "optB86b-vdW": "by Nb vacancies"}}}, "run_times": ["r²SCAN relaxation of the perfect supercell, in our DFT code (128 atoms): 78 s on 16 vCPUs (AMD EPYC).", "r²SCAN single points at the full cutoff, on the fine mesh with a search for lower electronic states, and on the coarse mesh, in our DFT code, 7 runs (128 to 129 atoms): 35 to 50 s each on one H100.", "single points in PBEsol, RPBE, optB86b-vdW, in our DFT code, 4 runs (128 to 129 atoms): 11 to 29 s each on one H100.", "relaxations of a reference crystal or molecule in each functional, in our DFT code, 8 runs (1 to 2 atoms): 7 to 24 s each on 8 vCPUs (AMD EPYC).", "a search for single sites' forms with the learned potential PET-OMat-S 1.0, which only proposes structures, 2 runs (128 atoms): 48 to 68 s each on 4 vCPUs (Intel Xeon).", "r²SCAN relaxations of one site, in our DFT code, 2 runs (128 atoms): 54 to 56 s each on 8 vCPUs (AMD EPYC).", "a search for forms and paths with the learned potential PET-OMat-S 1.0, which only proposes structures, 2 runs (129 atoms): 2,956 to 4,054 s each on 8 vCPUs (AMD EPYC).", "a stretch of the search for the lowest path, which is many r²SCAN relaxations and elastic bands, in our DFT code (129 atoms): 639 s on one H100."]}